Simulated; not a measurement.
{"formula": "CaPdF6", "space_group": "P-31c", "property": "dielectric response", "method": {"name": "r²SCAN perturbation theory, at 0 K", "program": "dft", "known_error": "In our tests against measurements, in r²SCAN, electronic permittivities under 5, in transition metals' compounds, were typically 10% off (4 crystals), and static ones under 20 were 4% off (85, mostly measured at room temperature)."}, "notes": ["The indices and the reflectance, at normal incidence, hold well below the gap and above the vibrations, and the polarisability is by Clausius and Mossotti's relation. A single permittivity is a mean over directions, and the single index and the reflectance follow from the mean electronic permittivity. The principal indices are listed lowest first, and the birefringence is their spread.", "Tensors have x along a and y in the plane of a and b, and a Born tensor is that of the atom at its site's listed position, with a row for each direction of the field.", "The listed frequencies are harmonic, at Γ and transverse, with each degenerate set given once. Stability away from Γ wasn't calculated.", "The remaining notes are on the crystal's structure and ground state.", "In our tests on compounds of Rh, Ir, Pd, Pt or Au with oxygen or a halogen, the gap in r²SCAN was typically 30 to 50% narrower than HSE06's, which may itself be too wide."], "structure": {"cell": {"a": 5.138, "c": 9.857}, "sites": [["Ca", "2c", "1/3", "2/3", 0.25], ["Pd", "2b", 0, 0, 0], ["F", "12i", 0.0085, 0.3055, 0.6139]], "relaxed_in": "r²SCAN", "starting_structure": "a calculated one from the Alexandria database"}, "values": {"static_permittivity": 5.15, "electronic_permittivity": 2.57, "ionic_permittivity": 2.58, "refractive_index": 1.6, "principal_refractive_indices": [1.595, 1.595, 1.62], "birefringence": 0.025, "reflectance_below_the_gap": 0.054, "electronic_polarisability_Å3_per_formula_unit": 9.25, "static_permittivity_tensor": [[4.89, 0, 0], [0, 4.89, 0], [0, 0, 5.66]], "electronic_permittivity_tensor": [[2.54, 0, 0], [0, 2.54, 0], [0, 0, 2.62]], "born_charges_e": [{"site": "Ca", "mean": 2.73, "tensor": [[2.57, 0, 0], [0, 2.57, 0], [0, 0, 3.07]]}, {"site": "Pd", "mean": 2.93, "tensor": [[2.89, 0.12, 0], [-0.12, 2.89, 0], [0, 0, 3.0]]}, {"site": "F", "mean": -0.94, "tensor": [[-0.91, 0.39, 0.5], [0.48, -0.91, -0.55], [0.54, -0.47, -1.01]]}], "infrared_active_frequencies_cm-1": [86, 185, 187, 221, 242, 268, 306, 310, 325, 576, 582, 587], "permittivity_that_each_adds": [0.02, 0.5, 0.84, 0.01, 0.04, 0.03, 0.01, 0.28, 0.26, 0.15, 0.24, 0.21], "other_optical_frequencies_cm-1": [80, 98, 107, 118, 177, 181, 201, 246, 253, 280, 284, 287, 329, 560, 561, 591, 598, 658], "highest_polar_longitudinal_frequency_cm-1": 663}, "ground_state": {"method": "r²SCAN", "program": "dft", "energy_above_hull_meV_per_atom": 0, "magnetic_order": "none"}, "notes_on_the_results": {"notes": ["Of the 2.58 that the ions add to the mean permittivity, 0.84 comes from the vibration at 187 cm⁻¹ (kinetic energy 57% Ca and 37% F), 0.50 from that at 185 cm⁻¹ (49% Ca and 49% F) and 0.28 from that at 310 cm⁻¹ (58% F and 35% Ca). The polar vibrations' mean frequency, weighted by what each adds and taken over inverse squares, is 233 cm⁻¹. That leaves out those under 185 cm⁻¹, which together add only 0.02.", "The lowest optical vibration's kinetic energy is 83% F and 17% Ca, and the highest one's 73% F and 27% Pd.", "The structure's symmetry forbids piezoelectricity."]}, "run_times": {"this_property": ["r²SCAN DFPT Γ-point phonons, permittivity and Born charges with their ground state (16 atoms, 75 k-points, further k-points of its own for the field's response): 43 s on 16 vCPUs (Intel Xeon)."]}}